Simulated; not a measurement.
{"formula": "Mg2Cu5Zn", "space_group": "P4/mmm", "property": "orbital make-up of the electronic states", "method": {"name": "r²SCAN, with Löwdin's projections of the states", "program": "our DFT code", "known_error": "In our tests on 61 crystals, our DFT code and VASP agreed within 0.05 eV on a centre and 1 point on a share nine times in ten, but another choice of orbitals often changes a share by 10 to 60% of itself, and typically moves a centre by 0.1 eV, or by 0.3 for an early metal's d and 0.7 for a metal's p."}, "notes": ["Our DFT code projects the states on free atoms' orbitals, made orthogonal by Löwdin's method, and our own script averages over energy, so counts and shares are approximate.", "A shell's centre is the mean energy of the middle 80% of its filled states, over all its element's atoms, and its marks are the means around their 10% and 90% points. Its count includes its share of the bonds, so a formally empty shell has one too.", "In our tests against measurement (in arXiv:1505.05245 and arXiv:2007.11150), r²SCAN put the d states of Zn and Cd 1.6 to 3.2 eV too high.", "Energies are from the Fermi level, and states are counted down to −12 eV, or −17 for Zn 3d. A shell may have gaps between its marks, so its centre is a mean and needn't be a level. Weight in a distant band can pull a mark far out, and the centre too.", "Densities of states are of both spins, and are converged to about 5%, except beside narrow peaks and in dips. Those at the Fermi level are averaged over about 0.1 eV, so beside a steep edge they take in its tail."], "caution": "Some of these results are doubtful; see the notes after them.", "values": {"filled_shells": {"Cu 3d": {"electrons_per_atom": 9.8, "centre_eV": -3.16, "lower_mark_eV": -4.2, "upper_mark_eV": -2.2}, "Zn 3d": {"electrons_per_atom": 10.0, "centre_eV": -7.52, "lower_mark_eV": -7.6, "upper_mark_eV": -7.2}}, "states_at_the_fermi_level_per_eV_per_atom": 0.28, "mean_states_per_eV_per_atom_in_ranges_from_the_fermi_level": {"−1.5 to 0 eV": 0.34, "−0.3 to 0 eV": 0.29, "0 to 0.3 eV": 0.27, "0 to 1.5 eV": 0.24}, "shares_at_the_fermi_level_percent": {"Cu 3d": 16, "the rest": 83}, "states_at_the_fermi_level_per_eV_per_atom_of_its_element": {"Cu 3d": 0.074, "Zn 3d": 0.007}}, "structure": {"cell": {"a": 4.196, "c": 6.015}, "sites": [["Mg", "1a", 0, 0, 0], ["Mg", "1d", 0.5, 0.5, 0.5], ["Cu", "1b", 0, 0, 0.5], ["Cu", "4i", 0, 0.5, 0.254], ["Zn", "1c", 0.5, 0.5, 0]], "relaxed_in": "r²SCAN", "starting_structure": "a calculated one from the Open Quantum Materials Database"}, "ground_state": {"method": "r²SCAN", "program": "our DFT code", "energy_above_hull_meV_per_atom": 81, "magnetic_order": "none"}, "notes_on_the_results": {"notes": ["Within 1.5 eV of the Fermi level the density of states, per eV and atom and averaged over about 0.1 eV, is highest (0.43) at the lower end of that range. Within 1.5 eV of the Fermi level it is lowest (0.19) at the upper end of that range.", "The rest of the states lies in shells that aren't named, such as most elements' outer s, or in no orbital, as between the atoms. At the Fermi level it is so large that the named shells are a poor description. Most metals' empty p shells aren't projected on, so their neighbours' counts and shares take in part of that weight."]}, "run_times": {"this_property": ["Our DFT code, r²SCAN single point with density of states (8 atoms, 486 k-points, 2,816-point k-mesh for the density of states): 12 s on 16 vCPUs (AMD EPYC)."]}}